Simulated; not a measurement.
{"formula": "FeNpI6", "space_group": "P-31m", "property": "effective masses", "method": {"name": "r²SCAN+U+rVV10 without spin–orbit coupling or phonons, as the bare bands' conductivity masses, averaged over each edge's carriers at 300 K", "program": "The DFT code and BoltzTraP2 26.3.1"}, "notes": ["A carrier's mass is the harmonic mean over directions.", "The distance to the next band is the least at one k-point, among the states within 0.1 eV of the edge.", "The masses are averaged over magnetic domains.", "A density-of-states mass is that of one band with both spins which would hold as many carriers.", "The moments are held in their order, which a real crystal may have lost at 300 K. Another order, even of nearly the same energy, can halve or double a heavy mass.", "The magnetic cell is 4 times as large as the crystal's primitive cell. That folds the bands, so the next band can be the same one, brought from another wavevector.", "These masses can depend strongly on the U, and with the same U two codes differed by a quarter in one of our tests. Real carriers in such a crystal may hop as small polarons, which are left out.", "In reality an actinide's 5f bands are much changed by spin–orbit coupling and by correlation, which are left out, so the figures for any edge that is made of them are only a rough guide.", "The remaining notes are on the crystal's structure and ground state.", "A partly filled 5f shell has several states in r²SCAN, and a calculation can end in one that is up to 0.1 eV per atom above the lowest, with another gap and another ranking of the magnetic orders.", "The ground state's moments on neptunium are the spins alone, without the orbital moments that spin–orbit coupling brings. The real moments on neptunium, and their order, may be quite different, or they may vanish.", "r²SCAN puts the filled 5f levels of neptunium too high and the empty ones too low, so the real gap may be much wider than r²SCAN's, as it was by 1.5 to 2 eV in our tests of three dioxides.", "The ground state leaves out spin–orbit coupling, which may narrow its gap.", "r²SCAN+U+rVV10 can choose the wrong magnetic order, or give one to a crystal that really has none."], "caution": "Some of these results are doubtful; see the notes after them.", "values": {"electron_mass_mₑ": 8.8, "electron_masses_by_direction_mₑ": {"in the ab plane": 10, "along c": 6.7}, "electron_density_of_states_mass_mₑ": 4.2, "effective_density_of_conduction_states_at_300_K_per_cm3": 2.1e+20, "distance_to_the_next_conduction_band_of_its_spin_eV": 0.0, "distance_to_the_conduction_bottom_of_the_other_spin_eV": 0.82, "hole_mass_mₑ": 3.3, "hole_masses_by_direction_mₑ": {"in the ab plane": 2.5, "along c": 8.7}, "hole_density_of_states_mass_mₑ": 3.3, "effective_density_of_valence_states_at_300_K_per_cm3": 1.5e+20, "distance_to_the_next_valence_band_of_its_spin_eV": 0.0, "distance_to_the_valence_top_of_the_other_spin_eV": 0.07}, "structure": {"cell": {"a": 7.249, "c": 6.972}, "sites": [["Fe", "1a", 0, 0, 0], ["Np", "1b", 0, 0, 0.5], ["I", "6k", 0.3249, 0, 0.2329]], "relaxed_in": "r²SCAN+U+rVV10 (U = 2.5 eV on Fe)", "starting_structure": "a calculated one from the Alexandria database"}, "ground_state": {"method": "r²SCAN+U+rVV10", "program": "dft", "energy_above_hull_meV_per_atom": 13, "magnetic_order": "ferrimagnetic"}, "notes_on_the_results": {"notes": ["The gap of these bands, 1.02 eV, is well under HSE06's, 1.81, so their edges may be other states than the real ones, or have other shapes.", "The remaining notes are on the crystal's structure and ground state.", "Relaxing the crystal in its magnetic order failed or led to another order, so its structure is not its own minimum."], "on_the_method": {"known_error": "We have no test on magnets or on bands as narrow as its electrons' and holes', whose masses depend strongly on the functional and the U, and whose real carriers often hop as small polarons."}}, "run_times": {"this_property": ["r²SCAN+U+rVV10 single point with band energies, 11 runs (32 atoms, 36 k-points, spin-polarised): from 9.1 min (bands at 19 k-points) to 26 min (bands at 160 k-points) on 16 vCPUs, summing to 3.1 h.", "BoltzTraP2, band interpolation and Boltzmann transport (32 atoms, 37 bands, 394 irreducible k-points): 15 s on 4 vCPUs (AMD EPYC).", "Together these used 49 vCPU-hours."]}}